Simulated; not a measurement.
{"reaction": "[AgEt]2 → 2 AgEt", "what": "Splitting the dimer of ethylsilver, in the gas", "ligands": {"Et": "ethyl"}, "about": "Each species is calculated as one uncharged molecule in vacuum, in its lowest form found, whatever its form in a real solid, liquid or vapour. Molecules are chosen to fill series, and some have never been made.", "series": ["Splitting the dimer of MEt, in the gas", "Splitting the dimer of AgZ, in the gas"], "method": {"program": "The DFT code, in Gaussian basis sets, with all electrons and scalar relativity (X2C).", "structures": "Shapes, conformers and spins were searched with the learned potential OrbMol-v2. The lowest few of each spin were then relaxed in PBE0-D3(BJ), which also gave the harmonic vibrations. That used x2c-TZVPPall on C and H, and the energies' basis on other atoms.", "energies": "Single points on those structures, each with a search for lower electronic states, in x2c-TZVPPall (quadruple zeta from K on) with added diffuse functions, and with no counterpoise correction. Open shells are unrestricted, and so is a singlet where that lowers it. Each species has the spin that is lowest in ωB97M-V, which is the main method. ωB97M(2) is a double hybrid. Its second-order term can fail badly for a partly filled d shell, above all in the first row.", "CCSD(T)": "On restricted Hartree–Fock orbitals, in x2c-TZVPPall, plus MP2's change on going to x2c-QZVPPall with added diffuse functions. Hf to Hg instead have cc-pwCVTZ-PP and cc-pwCVQZ-PP, with core potentials. The valence is correlated, with any shells just under it, and the rest is frozen. It isn't extrapolated to a complete basis.", "thermal_terms": "An ideal gas at 1 bar, of rigid rotors with PBE0-D3(BJ)'s unscaled harmonic vibrations. The entropy of modes under about 100 cm⁻¹ is damped by Grimme's formula. Only one conformer counts, so entropies and free energies of floppy molecules are rough. All the methods share these terms, and the spin–orbit shift.", "charges_and_bond_orders": "Intrinsic charges and spin populations come from the DFT code's own form of intrinsic atomic orbitals, and bond orders are Wiberg–Mayer indices in similar orbitals.", "spin_orbit_coupling": "Its shift is that of self-consistent two-component PBE0, in a triple-zeta basis with spin–orbit core potentials on heavy atoms. A light degenerate radical has its first-order lowering instead, and a free F, Cl or Br atom has its hydride's shift plus that lowering (an atom's from the DFT code's built-in PBE atom)."}, "check_against_measurements": "This reaction counts as unchecked, as the check had too few cases like it. On 20 measured enthalpies of splitting dimers (halides of Li, Na, K, Al, Ga, In, Sn and Fe, and Al2Me6), ωB97M-V is off by a mean of 5 kJ/mol (3.1%), and passes the marks that were set beforehand.", "check_of_the_search": "Of 139 random reactions that were searched again, with 2.5 times the effort and other random starts, 0 of 263 species and 2 of 32 saddles came out over 4 kJ/mol lower. The largest fall in a barrier was 41 kJ/mol (13%). The reaction enthalpies moved by a mean of 0.1 kJ/mol (0.04%). That leaves out 1 whose repeat hadn't ended.", "products_less_reactants": {"enthalpy_at_298_K_kJ_per_mol": {"ωB97M-V": 74.7, "PBE0-D3(BJ)": 70.0, "r²SCAN-D4": 81.1, "ωB97M(2)": 80.5, "CCSD(T)": 73.2}, "agreement": "The 5 values agree on its sign. They span 11 kJ/mol, or 15% of ωB97M-V's.", "its_parts_kJ_per_mol": {"ωB97M-V electronic energy": 77.6, "spin–orbit shift": 0.8, "PBE0-D3(BJ) zero-point energy": -1.0, "heating to 298 K": -2.5}, "PBE0-D3(BJ)_entropy_at_298_K_J_per_mol_K": 144, "ωB97M-V_Gibbs_energy_at_1_bar_kJ_per_mol": {"298 K": 32, "500 K": -1, "700 K": -33}, "D3(BJ)_dispersion's_part_of_PBE0's_value_kJ_per_mol": 11.8}, "ceilings_on_the_rate": {"method": "A rough ceiling, as no path was searched: the equilibrium constant, times the rate at which the two products would rejoin if every collision of hard spheres 5 Å across did so, and at most kT/h. A barrier to rejoining, a change of spin or the need to line up makes the real rate lower, perhaps by powers of ten. It's the forward rate alone, in the high-pressure limit, so a small molecule at a reactor's pressure can be far slower, and a surface far faster. The rates aren't checked against measurements, and an error of 10 kJ/mol changes one 8-fold at 300 °C. The methods share their entropies, whose error can be tenfold too, and isn't in the spread.", "200 °C": {"log10_of_the_rate_per_s": {"ωB97M-V": 9.0, "PBE0-D3(BJ)": 9.5, "r²SCAN-D4": 8.3, "ωB97M(2)": 8.3, "CCSD(T)": 9.1}, "spread_across_methods_in_powers_of_ten": 1.2, "in_ωB97M-V": {"set_by": "the products' parting", "ΔH_kJ_per_mol": 72, "log10_of_the_prefactor_of_exp(−ΔH/RT)_per_s": 16.9}}, "300 °C": {"log10_of_the_rate_per_s": {"ωB97M-V": 10.5, "PBE0-D3(BJ)": 10.9, "r²SCAN-D4": 9.9, "ωB97M(2)": 9.9, "CCSD(T)": 10.6}, "spread_across_methods_in_powers_of_ten": 1.0, "in_ωB97M-V": {"set_by": "the products' parting", "ΔH_kJ_per_mol": 70, "log10_of_the_prefactor_of_exp(−ΔH/RT)_per_s": 16.9}}, "400 °C": {"log10_of_the_rate_per_s": {"ωB97M-V": 11.5, "PBE0-D3(BJ)": 11.9, "r²SCAN-D4": 11.0, "ωB97M(2)": 11.1, "CCSD(T)": 11.6}, "spread_across_methods_in_powers_of_ten": 0.9, "in_ωB97M-V": {"set_by": "the products' parting", "ΔH_kJ_per_mol": 69, "log10_of_the_prefactor_of_exp(−ΔH/RT)_per_s": 16.8}}}, "species": [{"species": "[AgEt]2", "name": "ethylsilver dimer", "formula": "C4H10Ag2", "spin": "singlet", "spins_tried": ["singlet", "quintet"], "starts_relaxed": {"by the learned potential": 54, "by DFT, until clearly higher": 7}, "in_PBE0-D3(BJ)": {"bonds_to_the_centre": [{"ligand": "Et", "count": 1, "distances_Å": {"Ag–C": 2.1}, "bond_order": 0.74, "relaxed_force_constant_N_per_m": 172, "ligand's_intrinsic_charge_e": -0.4}, {"ligand": "Et", "count": 1, "binds": "bridging", "distances_Å": {"Ag–C": [2.185, 2.501]}, "sum_of_those_bonds'_orders": 0.83, "ligand's_intrinsic_charge_e": -0.33}], "angles_degrees": {"C–Ag–C": [172]}, "distance_between_the_centres_Å": 2.671, "bond_order_between_the_centres": 0.2, "centre's_charge_e": {"intrinsic": 0.34, "Bader": 0.2}, "dipole_moment_D": 4.58, "highest_filled_level_eV": -5.34, "orbital_gap_eV": 2.95, "zero_point_energy_kJ_per_mol": 336.4, "entropy_at_298_K_J_per_mol_K": 449, "strongest_harmonic_infrared_bands_[cm⁻¹,km/mol]": [[587, 68], [1155, 64], [1165, 78], [2997, 103], [3106, 43]], "atoms_Å": "Ag 0.000 0.000 0.000; C -0.645 -1.237 -2.743; C -0.663 0.086 -1.990; H 0.358 -1.668 -2.789; H -1.289 -1.983 -2.271; H -0.992 -1.124 -3.778; H -1.673 0.503 -1.969; H -0.032 0.823 -2.496; Ag -0.322 -1.572 2.134; C 2.521 -0.261 2.083; C 1.060 0.114 2.262; H 2.797 -1.120 2.696; H 2.758 -0.513 1.048; H 3.176 0.569 2.371; H 0.814 1.049 1.733; H 0.821 0.335 3.306"}}, {"species": "AgEt", "name": "ethylsilver", "formula": "C2H5Ag", "spin": "singlet", "spins_tried": ["singlet", "triplet"], "starts_relaxed": {"by the learned potential": 21, "by DFT, until clearly higher": 9}, "in_PBE0-D3(BJ)": {"bonds_to_the_centre": [{"ligand": "Et", "count": 1, "distances_Å": {"Ag–C": 2.109}, "bond_order": 0.92, "relaxed_force_constant_N_per_m": 152, "ligand's_intrinsic_charge_e": -0.26}], "centre's_charge_e": {"intrinsic": 0.26, "Bader": 0.16}, "dipole_moment_D": 1.59, "highest_filled_level_eV": -5.89, "orbital_gap_eV": 4.08, "zero_point_energy_kJ_per_mol": 167.7, "entropy_at_298_K_J_per_mol_K": 296, "strongest_harmonic_infrared_bands_[cm⁻¹,km/mol]": [[623, 35], [1042, 18], [1138, 149], [3001, 54], [3087, 25]], "atoms_Å": "Ag 0.000 0.000 0.000; C 0.273 2.962 -0.741; C 1.058 1.820 -0.129; H -0.041 2.746 -1.763; H -0.625 3.199 -0.168; H 0.881 3.876 -0.778; H 1.361 2.032 0.896; H 1.949 1.577 -0.709"}}], "notes_on_the_results": {"remarks": ["The dimer is bridged by 1 Et."]}, "run_times": ["search over shapes, conformers and spins, with the learned potential OrbMol-v2, 2 runs (8 to 16 atoms): 17 to 134 s each on 4 vCPUs (AMD EPYC).", "PBE0-D3(BJ) relaxations and vibrations, in the DFT code (16 atoms): 528 s on 16 vCPUs (AMD EPYC).", "single points in four functionals, with PBE0's charges and bond orders, in the DFT code (16 atoms): 245 s on 8 vCPUs (AMD EPYC).", "PBE0-D3(BJ) relaxations and vibrations, in the DFT code (8 atoms): 281 s on 4 vCPUs (AMD EPYC).", "single points in four functionals, with PBE0's charges and bond orders, in the DFT code (8 atoms): 112 s on 4 vCPUs (AMD EPYC).", "PBE0 single points without and with spin–orbit coupling, in the DFT code (16 atoms): 10 s on 8 vCPUs (AMD EPYC).", "CCSD(T) in a triple-zeta basis, and MP2 in a quadruple-zeta one, in the DFT code (16 atoms): 440 s on 16 vCPUs (AMD EPYC).", "PBE0 single points without and with spin–orbit coupling, in the DFT code (8 atoms): 7 s on 4 vCPUs (AMD EPYC).", "CCSD(T) in a triple-zeta basis, and MP2 in a quadruple-zeta one, in the DFT code (8 atoms): 33 s on 8 vCPUs (AMD EPYC)."]}